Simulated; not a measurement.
{"formula": "MgP2", "space_group": "Pna2_1", "property": "lattice thermal conductivity", "of": {"temperature_K": 600}, "method": {"name": "the phonons' Boltzmann equation with three-phonon, four-phonon and isotope scattering, and wave-like tunnelling between branches, on forces from r²SCAN", "program": "The DFT code, phono3py 4.13 and FourPhonon 1.3, with our own scripts for the force constants", "known_error": "In our test of r²SCAN near 300 K on 44 crystals that are bonded in three dimensions, it lay typically 13% above single crystals' measured values and 50% above polycrystals', and one in ten was off by a factor of 2."}, "notes": ["The conductivity is a mean over directions, for the perfect lattice as it is at 0 K, whether or not that survives to this temperature.", "The force constants were fitted to the forces in 118 randomly displaced supercells, with Born charges found by perturbation theory with r²SCAN.", "The strongest bonds set the cubic forces' share, which says little of a loosely held atom.", "The carriers' medians are weighted by the heat that each mode carries, and that of the free path needn't be the product of the other two. These medians follow whichever modes still carry the heat, so more scattering can raise them.", "Branches are counted from the lowest at each wavevector.", "The phonons' mesh has 847 wavevectors, and a listed mode's share of the heat is that of all its equivalent wavevectors together. The modes nearest Γ also stand for the longer waves that the mesh misses, so their shares, and those of the lowest frequencies, depend on the mesh.", "Tunnelling between branches is in the conductivity, and is left out of the shares of the heat and of the medians.", "The grains' walls are taken to scatter every phonon. The values by axis within one grain have the bulk crystal's tunnelling.", "An element's sites are numbered in the order in which the structure lists them.", "Wavevectors q are in the reciprocal axes of the conventional cell.", "The remaining notes are on the crystal's structure and ground state.", "The gap in r²SCAN is typically 20 to 30% too narrow, by our tests."], "values": {"conductivity_W_per_m_K": 5.6, "conductivity_by_axis_W_per_m_K": {"a": 4.8, "b": 5.3, "c": 6.7}, "isotopically_pure_conductivity_W_per_m_K": 5.6, "conductivity_in_100_nm_grains_W_per_m_K": 3.4, "conductivity_by_axis_within_one_100_nm_grain_W_per_m_K": {"a": 2.8, "b": 3.2, "c": 4.1}, "frequency_below_which_heat_is_carried_in_100_nm_grains_cm-1": {"50%": 74, "90%": 189}, "percent_of_heat_by_the_lowest_three_branches_in_100_nm_grains": 60, "lattice_thermal_diffusivity_mm2_per_s": 3.3, "isochoric_heat_capacity_MJ_per_m3_K": 1.72, "heat_carriers": {"median_free_path_nm": 54, "median_speed_km_per_s": 3.2, "median_lifetime_ps": 16, "percent_of_heat_capacity_that_carries_half_the_heat": 0.77}, "frequency_below_which_heat_is_carried_cm-1": {"50%": 55, "90%": 128}, "percent_of_heat_by_frequency_cm-1": {"0 to 25": 15, "25 to 50": 31, "50 to 75": 23, "75 to 100": 16, "100 to 125": 5, "125 to 150": 3, "150 to 175": 1, "175 to 200": 2, "200 to 225": 2, "over 225": 3}, "percent_of_heat_by_branch": {"1": 31, "2": 26, "3": 17, "4": 8, "5": 7, "6": 1, "7 to 36": 11}, "modes_that_carry_the_most_heat": [{"branch": 1, "at": "q = (1/7, 0, 1/11)", "equivalent_wavevectors": 4, "frequency_cm-1": 25, "speed_km_per_s": 3.2, "lifetime_ps": 120, "percent_of_heat": 2.5}, {"branch": 3, "at": "q = (0, 0, 1/11)", "equivalent_wavevectors": 2, "frequency_cm-1": 36, "speed_km_per_s": 6.2, "lifetime_ps": 48, "percent_of_heat": 2.4}, {"branch": 3, "at": "q = (1/7, 0, 0)", "equivalent_wavevectors": 2, "frequency_cm-1": 33, "speed_km_per_s": 6.8, "lifetime_ps": 42, "percent_of_heat": 2.0}, {"branch": 3, "at": "q = (1/7, 1/11, 1/11)", "equivalent_wavevectors": 8, "frequency_cm-1": 63, "speed_km_per_s": 6.2, "lifetime_ps": 13, "percent_of_heat": 1.9}, {"branch": 3, "at": "q = (0, 1/11, 0)", "equivalent_wavevectors": 2, "frequency_cm-1": 35, "speed_km_per_s": 6.2, "lifetime_ps": 38, "percent_of_heat": 1.8}, {"branch": 1, "at": "q = (1/7, 1/11, 1/11)", "equivalent_wavevectors": 8, "frequency_cm-1": 28, "speed_km_per_s": 3.0, "lifetime_ps": 56, "percent_of_heat": 1.8}, {"branch": 3, "at": "q = (0, 1/11, 1/11)", "equivalent_wavevectors": 4, "frequency_cm-1": 55, "speed_km_per_s": 6.5, "lifetime_ps": 19, "percent_of_heat": 1.8}, {"branch": 2, "at": "q = (1/7, 1/11, 1/11)", "equivalent_wavevectors": 8, "frequency_cm-1": 33, "speed_km_per_s": 3.3, "lifetime_ps": 41, "percent_of_heat": 1.7}], "heat_capacity_weighted_anharmonic_linewidth_percent_of_frequency": 2.4, "cubic_forces_at_classical_thermal_displacements_percent_of_harmonic": 25, "four_phonon_percent_of_heat_carrying_phonons_scattering": 14, "tunnelling_percent_of_conductivity": 3}, "structure": {"cell": {"a": 9.845, "b": 5.373, "c": 5.243}, "sites": [["Mg", "4a", 0.1481, 0.1017, 0], ["P", "4a", 0.0047, 0.7274, 0.1435], ["P", "4a", 0.122, 0.4465, 0.3429]], "relaxed_in": "r²SCAN", "starting_structure": "a calculated one from the Alexandria database"}, "ground_state": {"method": "r²SCAN", "program": "dft", "energy_above_hull_meV_per_atom": 63, "magnetic_order": "none"}, "notes_on_the_results": {"notes": ["The conductivity would be 17% higher without four-phonon scattering, and unchanged in the relaxation-time approximation.", "Our own correction for the longest sound waves, which phono3py's mesh samples poorly, gives 13% of the conductivity.", "Tunnelling isn't calculated again for the mean values without four-phonon scattering, with one isotope of each element and in grains, but is held at 0.19 W/(m K).", "By the fitted force constants, the lowest optical mode at Γ is 68 cm⁻¹, moving the atoms mostly along c, with 91% of its kinetic energy on P (47% on P1 and 44% on P2); and the lowest mode of the waves that double the cell, at q = (1/2, 0, 0), is 53 cm⁻¹, with 75% of its kinetic energy on P (40% on P2 and 36% on P1) and 25% on Mg.", "A separate calculation of its harmonic spectrum, by frozen waves, found no imaginary mode at its own wavevectors."]}, "run_times": {"this_property": ["Drawing of randomly displaced supercells: 1 s on 4 vCPUs (AMD EPYC).", "r²SCAN single point, 118 runs: from 6 s (36 atoms, 12 k-points) to 26 s (48 atoms, 12 k-points) on 16 vCPUs (AMD EPYC), summing to 24 min.", "r²SCAN single point, 4 runs (36 atoms): from 10 s (6 k-points) to 22 s (8 k-points) on 4 vCPUs (AMD EPYC), summing to 69 s.", "r²SCAN DFPT permittivity and Born charges with their ground state (12 atoms, 75 k-points, further k-points of its own for the field's response): 24 s on 16 vCPUs (AMD EPYC).", "phono3py and FourPhonon, phonon Boltzmann transport with three-phonon scattering and randomly sampled four-phonon processes, after a fit of force constants to given forces (12 atoms, 847 three-phonon q-points): 5.3 min on 16 vCPUs (AMD EPYC).", "Together these used 7.9 vCPU-hours."]}}